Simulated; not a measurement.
{"property": "migration barrier of a dopant or an impurity", "host": "MoS2", "host_structure": "bulk 2H", "guest": "Pt", "defect": "interstitial Pt", "charge": 0, "unpaired_electrons": 0, "choice_of_charge": "A rough first look in r²SCAN tried the charges +2, +1 and 0. This one was taken as the lowest of those over part of the gap. It needn't be the stable one at a given Fermi level.", "definition": "The highest point of the lowest path that was found on which the guest can travel without end in at least one direction, counted from the defect's lowest form (a form is a relaxed local minimum), at a fixed charge and spin. As for diffusion in equilibrium, the path needn't pass through that form, though a guest that starts there has to get out of it first. The guest may take a host atom's site while that atom stays beside it (within 3.3 Å for the lowest form, unless the path has a lower one, and about 4.7 Å on the way, or 0.3 Å more in the larger cell). It leaves out the energy to form the defect, and any trapping at others.", "method": "Plane-wave PAW DFT in our DFT code, on the host's measured lattice (Physical Review B 65, 092105, 2002), with the supercell fixed and all atoms free, but for one far atom in each layer, whose two coordinates along the layer were fixed to keep the layers in register. Forms were relaxed from many starts and joined by climbing-image elastic bands, in r²SCAN at 420 eV, in 72 sites with one mean-value k-point. The search then went on from its low forms and hops in 192 sites with one mean-value k-point. In all it took 86 relaxations and 53 bands in r²SCAN. r²SCAN's barrier is from single points on the deciding structures, at 520 eV with 2×2×2 k-points. HSE06's adds to each of those the change from r²SCAN to HSE06 in the 72-site cell, where both relaxed the forms and the bands. HSE06 had no search of its own. The barrier has no spin polarisation. Single points at 420 eV, with the searches' k-points, then tested the lowest form and the highest saddle against r²SCAN's triplet and, if that lay under 2.5 eV above, against a start with opposite spins. Warnings about magnetism can come from those. There is no zero-point, thermal, spin–orbit or added dispersion term.", "known_errors": "Against measured barriers of interstitials, r²SCAN missed 13 in covalent semiconductors, mostly silicon, by 0.11 eV on average (at worst 0.75 too low); 5 of H, Li and He in TiO₂, SnO₂ and In₂O₃ by 0.42 eV on average (at worst 1.15 too low); and 10 loosely measured ones, most in nitrides, by 0.43 eV on average (at worst 1.15 too low). HSE06 did about as well. None was of a halogen or in HfO₂, ZrO₂ or Al₂O₃, and a measured barrier can include trapping or be along a harder direction. The search can miss a lower form or path. A second one, with other random starts and twice the effort, moved 3 of 97 barriers by over 0.1 eV. VASP, on the same structures, came within 0.02 eV of 18 r²SCAN barriers of closed-shell defects in hosts with a gap, on average, and 0.11 at worst.", "doubts": ["Some of these results are doubtful; see the notes after them."], "migration_barrier_eV": {"r2SCAN": 1.1, "HSE06": 1.06}, "r2SCAN_barrier_is_for_travel": "within the (0 0 1) plane", "directions": {"about": "These are r²SCAN's as relaxed, and those by extent count from form A. Directions and planes are in the conventional cell, and stand for their equivalents, which together may span more dimensions than one path does. All but the lowest had a lighter search, and so are upper bounds.", "r2SCAN_barriers_by_extent_of_travel_eV": {"within the (0 0 1) plane": 1.11}}, "path": {"about": "Structures and energies here are r²SCAN's as relaxed, before the final single points, and energies count from form A. A letter stands for all of a form's copies by symmetry, and a hop may be taken either way. Up to five of the lowest forms are listed, with those on the path. Other atoms than those named may lie well off their sites.", "forms": {"A": {"r2SCAN_energy_eV": 0.0, "is": "Pt between the sites. Nearest to the guest are 4 S at 2.16 to 2.31 Å."}, "B": {"r2SCAN_energy_eV": 0.93, "is": "Pt between the sites. Nearest to the guest are 6 S at 2.45 Å."}, "C": {"r2SCAN_energy_eV": 3.03, "is": "Pt on a site of S, with a displaced S atom 2.2 Å from it. Nearest to the guest are 1 S at 2.22 Å and 3 Mo at 2.64 to 2.73 Å."}, "D": {"r2SCAN_energy_eV": 6.23, "is": "Pt between the sites, with a displaced Mo atom 2.3 Å from it. Nearest to the guest are 4 S at 2.27 to 2.40 Å and 3 Mo at 2.34 to 2.60 Å."}}, "hops": [{"hop": 1, "between": ["A", "A"], "largest_moves": "Pt by 2.0 Å", "r2SCAN_energies_along_it_eV": [0.0, 0.32, 1.11, 0.65, 0.08, 0.0], "is_the_highest": true}], "a_sequence_of_hops_that_repeats": [1], "at_the_highest_saddle": "Nearest to the guest are 2 S at 2.14 Å."}, "r2SCAN_as_relaxed_by_sites_in_the_supercell_eV": {"72": 1.18, "192": 1.11, "72, for the larger cell's form and saddle": 1.21}, "structures": {"about": "The cells are the host's measured ones. The atoms are those within 4.5 Å of the guest, in Å from it, as r²SCAN relaxed them. The saddle needn't lie beside the lowest form.", "space_group": "P6_3/mmc (194)", "conventional_cell_ang": [[3.169, 0.0, 0.0], [-1.585, 2.744, 0.0], [0.0, 0.0, 12.324]], "supercell_ang": [[12.676, 0.0, 0.0], [-6.338, 10.978, 0.0], [0.0, 0.0, 24.648]], "lowest_form": ["Pt 0.00 0.00 0.00", "S 0.01 0.00 2.16", "S -1.71 -0.99 -1.20", "S 1.72 -0.98 -1.20", "S 0.01 1.98 -1.20", "Mo 0.01 0.00 -2.73", "S -3.14 -0.01 2.01", "S -1.58 -2.72 2.01", "S -1.56 2.74 2.01", "S 1.59 -2.72 2.01", "S 1.57 2.73 2.01", "S 3.15 -0.01 2.01", "S 0.00 -3.66 -1.22", "S -3.17 1.83 -1.22", "S 3.18 1.84 -1.22", "Mo -1.61 -0.93 3.62", "Mo 0.01 1.87 3.62", "Mo 1.62 -0.93 3.62", "Mo -1.58 -2.77 -2.78", "Mo -3.19 0.01 -2.78", "Mo 1.59 -2.76 -2.78", "Mo -1.60 2.76 -2.78", "Mo 3.20 0.01 -2.78", "Mo 1.61 2.76 -2.78"], "highest_saddle": ["Pt 0.00 0.00 0.00", "S 0.00 -0.98 1.90", "S 0.00 0.98 -1.90", "S 1.55 1.79 1.68", "S 1.55 -1.79 -1.68", "S -1.55 -1.79 -1.68", "S -1.56 1.79 1.68", "Mo 0.00 -0.93 -3.33", "Mo 0.00 0.93 3.33", "S 3.14 -0.94 1.67", "S -3.14 0.94 -1.67", "S 3.14 0.94 -1.67", "S -3.15 -0.94 1.67", "Mo 1.62 -1.88 3.29", "Mo -1.63 1.88 -3.29", "Mo 1.63 1.88 -3.29", "Mo -1.63 -1.88 3.29", "S 1.58 -3.66 1.66", "S -1.59 3.66 -1.66", "S 1.59 3.66 -1.66", "S -1.59 -3.66 1.66"]}, "notes_on_the_results": {"doubts": ["r²SCAN's barrier changed by -0.10 eV from the smaller supercell to the larger, so it may not be converged in the cell's size. The larger has twice as many layers but is only 15% wider, so the guest is hardly more dilute along them."]}, "warnings_in_any_run_including_those_set_aside": {"cutoff_below_recommended": "The cutoff of 420 eV is below the recommended 500 eV.", "lost_moment": "An atom or the cell lost its initial magnetic moment.", "neb_end_point": "The first end point has a residual force of 0.0524 eV/Å, so the barrier from this end point is underestimated.", "barrier_in_doubt": "The path is highest at an end point, so it has no barrier, to the accuracy of force_tolerance.", "neb_electronic_states": "The barrier may be based on energies from two different electronic states."}, "run_times": ["a first look at one charge, with several r²SCAN relaxations side by side, in our DFT code (73 atoms): 384 s on 16 vCPUs (AMD EPYC).", "a stretch of the search, which is many r²SCAN relaxations and elastic bands, in our DFT code, 2 runs (73 to 193 atoms): 4,556 to 5,821 s each on 16 vCPUs (AMD EPYC).", "r²SCAN single point, in our DFT code, 2 runs (73 atoms): 22 to 26 s each on 16 vCPUs (AMD EPYC).", "r²SCAN single point, at the higher cutoff and on the finer mesh, in our DFT code, 3 runs (193 atoms): 233 to 276 s each on 16 vCPUs (AMD EPYC).", "relaxations in r²SCAN and then in HSE06, in our DFT code (73 atoms): 94 s on 16 vCPUs (AMD EPYC).", "elastic bands in r²SCAN and then in HSE06, with their ends' relaxations, in our DFT code, 2 runs (73 atoms): 310 to 323 s each on 16 vCPUs (AMD EPYC).", "HSE06 single point, in our DFT code (73 atoms): 67 s on 16 vCPUs (AMD EPYC).", "r²SCAN single points that test a closed shell against spin-polarised states, in our DFT code (193 atoms): 493 s on 16 vCPUs (AMD EPYC).", "r²SCAN and HSE06 single points that test a closed shell against spin-polarised states, in our DFT code, 2 runs (73 atoms): 369 to 415 s each on 16 vCPUs (AMD EPYC)."]}